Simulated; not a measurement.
{"formula": "Ca4Mg4Fe3H22", "space_group": "P-43m", "property": "large polarons", "method": {"name": "r²SCAN, by Fröhlich's model and Feynman's solution of it, from the band masses, the Born charges and the vibrations at Γ", "program": "dft", "known_error": "In our tests on six simple semiconductors and halides, the electrons' coupling lay within 20% of the value that follows from measurements in five (listed by Devreese, arXiv:cond-mat/0004497) and was half of it in CuCl (whose measured phonon we took from memory), and holes, edges of d or f bands and compounds of Pb, Bi or Po weren't tested."}, "notes": ["Masses are in electron masses, at the polar phonons' energy from each band edge, and α is the Fröhlich coupling. The model leaves out short-range forces, which can trap a carrier whatever its α.", "The remaining notes are on the crystal's structure and ground state.", "The gap in r²SCAN is typically 20 to 30% too narrow, by our tests."], "caution": "Some of these results are doubtful; see the notes after them.", "values": {"electron_frohlich_coupling": 2.6, "electron_polaron_binding_meV": 144, "electron_polaron_mass_m_e": 1.6, "hole_frohlich_coupling": null, "hole_polaron_binding_meV": null, "hole_polaron_mass_m_e": null, "mean_longitudinal_polar_phonon_meV": 53}, "structure": {"cell": {"a": 6.635}, "sites": [["Ca", "4e", 0.2075, 0.2075, 0.2075], ["Mg", "4e", 0.711, 0.711, 0.711], ["Fe", "3c", 0, 0.5, 0.5], ["H", "4e", 0.8712, 0.8712, 0.8712], ["H", "6g", 0.2363, 0.5, 0.5], ["H", "12h", 0.263, 0.5, 0]], "relaxed_in": "r²SCAN", "starting_structure": "a calculated one from the Materials Project"}, "ground_state": {"method": "r²SCAN", "program": "dft", "energy_above_hull_meV_per_atom": 0, "magnetic_order": "none"}, "notes_on_the_results": {"notes": ["ε∞ is 4.35 and ε₀ is 14.5, and 1/ε∞ − 1/ε₀, as a mean over directions, is 0.161. The longitudinal polar modes that screen most lie between 37 and 164 meV. One mean stands for them only roughly.", "Electrons, at Γ: the conductivity mass is 0.93, and α uses ⟨√m⟩² = 0.93. Summed over the polar modes, α is 2.60, and with a mean phonon of 53 meV the length √(ħ/2mω) is 8.8 Å. The polaron is bound by 144 meV, and its mass is 1.6.", "Holes, at Γ: the conductivity mass is 8.3, and α uses ⟨√m⟩² = 9.8, over 3 bands. Summed over the polar modes, α is 8.44, and with a mean phonon of 53 meV the length √(ħ/2mω) is 2.7 Å. The polaron is bound by 558 meV, and its mass is 590. The bands' mixing, which is left out, would make the polaron heavier. By direction and band, the masses run from about 5.2 to 68 or more, so one mass stands for them only roughly. The polaron's binding and mass are unsure, since so strongly coupled a carrier may well trap itself and hop, which a large polaron's model doesn't describe. None of these numbers for the holes counts as a value, since in r²SCAN another valley at M, or a flat stretch of the band, lies within 0.05 eV of their edge, and the model leaves that out.", "The lowest vibration at Γ, at 36 cm⁻¹, is too near zero to tell whether the crystal would distort."]}, "run_times": {"this_property": ["r²SCAN DFPT Γ-point phonons, permittivity and Born charges with their ground state (33 atoms, 54 k-points, further k-points of its own for the field's response): 90 s on 16 vCPUs (AMD EPYC).", "r²SCAN single point with band energies (33 atoms, 32 k-points, bands at 49 k-points): 13 s on 16 vCPUs (AMD EPYC).", "r²SCAN single point with band energies, 3 runs (33 atoms, 32 k-points, bands at 4 k-points): 9 to 12 s each on 4 vCPUs (AMD EPYC), summing to 32 s.", "Together these used 30 vCPU-minutes."]}}